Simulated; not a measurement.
{"formula": "LaSc2Ag2", "space_group": "P4/mbm", "property": "magnetic moments under pressure", "method": {"name": "r²SCAN, from cells of slightly less and more volume with the shape and atoms relaxed, at 0 K", "program": "dft", "known_error": "In our tests of r²SCAN on three strongly magnetic metals, the net moment's fall with pressure was within 12% of the measured one in two of them, but three times too small in YFe₂, and in 29 crystals whose d ln m/d ln V was 1 or more, another meta-GGA found no magnetic order in half, and typically differed by a factor of two in the rest."}, "notes": ["The remaining notes are on the crystal's structure and ground state.", "r²SCAN can give a metal moments that are too large, or that the real one lacks, and can choose the wrong order."], "caution": "The crystal's structure or ground state is in some doubt; see the notes after the results.", "values": {"log_moment_slope_with_log_volume": 0.47, "hydrostatic_bulk_modulus_GPa": 64.0}, "structure": {"cell": {"a": 8.405, "c": 3.22}, "sites": [["La", "2a", 0, 0, 0], ["Sc", "4g", 0.1395, 0.6395, 0], ["Ag", "4h", 0.3463, 0.8463, 0.5]], "relaxed_in": "r²SCAN", "starting_structure": "a calculated one from the Alexandria database"}, "ground_state": {"method": "r²SCAN", "program": "dft", "energy_above_hull_meV_per_atom": 88, "magnetic_order": "ferromagnetic", "kind_of_order_is_decided_in_this_method": false}, "notes_on_the_results": {"notes": ["With 2% less and more volume (steps of 0.02 in ln V), and the shape and atoms relaxed, in the same magnetic order, the pressure changes by +1.33 and −1.23 GPa, which is a bulk modulus of 64.0 GPa. Each 1% of volume changes a by 0.34% and c by 0.31%.", "The integral of the spin density's size, which is 0.23 μB per atom, changes by −0.86% when squeezed and by +1.03% when stretched, so d ln m/d ln V is 0.47. The net moment changes by −0.010 and +0.011 μB per formula unit.", "The remaining notes are on the crystal's structure and ground state.", "The magnetic order is undecided, since the lowest states are too close to rank with confidence."]}, "run_times": {"this_property": ["r²SCAN relaxation in a fixed cell, 7 runs (10 atoms, 400 k-points, spin-polarised): from 22 s (1 step) to 74 s (4 steps) on 16 vCPUs (Intel Xeon), summing to 4.8 min."]}}